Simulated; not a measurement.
{"formula": "Ti3Pd2Zn2", "space_group": "R-3m", "property": "electric field gradients and quadrupole couplings", "method": {"name": "r²SCAN", "program": "our DFT code", "known_error": "In our tests on 74 crystals, none a known magnet or with a U, 83 quadrupole couplings lay typically 10% from the measured ones, but small ones can be far off, and in four salts with nearly degenerate d orbitals Fe's Mössbauer splittings were mostly 1.6 to 3 times too large."}, "notes": ["The gradients are for atoms at rest. Vzz is the tensor's principal value of largest size. A coupling is the size of eQVzz/h, for the isotope's tabulated quadrupole moment Q (Stone, IAEA, INDC(NDS)-0833, 2021). A site's number counts its element's sites in the structure's order.", "The gradient at Pd is what is left of large parts that cancel. In our repeats of gradients over 0.3 × 10²¹ V/m² that passed our other checks, our DFT code's and VASP's sizes differed by over a quarter at 3 of 36 sites of Pd and 12 of 55 of Pt.", "The gradients are those of the magnetic state, whose order, uneven filling of the orbitals or slight distortion can give a site a gradient or an asymmetry that the structure's symmetry forbids. Where it makes a site's atoms differ, the largest is given. An NQR line leaves out the hyperfine field of that order, which would split it."], "caution": "Some of these results are doubtful; see the notes after them.", "values": {"sites": {"Ti1": {"Vzz_1e21_V_per_m2": -1.74, "asymmetry": 0.1, "isotope": "49Ti", "quadrupole_coupling_size_MHz": 10.4, "highest_NQR_line_MHz": 2.23}, "Ti2": {"Vzz_1e21_V_per_m2": 0.88, "asymmetry": 0.94, "isotope": "49Ti", "quadrupole_coupling_size_MHz": 5.28, "highest_NQR_line_MHz": 1.02}, "Pd": {"Vzz_1e21_V_per_m2": -1.0, "asymmetry": 0.2, "isotope": "105Pd", "quadrupole_coupling_size_MHz": 15.9, "highest_NQR_line_MHz": 4.73}, "Zn": {"Vzz_1e21_V_per_m2": 2.37, "asymmetry": 0.01, "Vzz_axis": "along c (along its bonds to Pd and Ti)", "isotope": "67Zn", "quadrupole_coupling_size_MHz": 6.99, "highest_NQR_line_MHz": 2.1}}}, "structure": {"cell": {"a": 4.395, "c": 18.855}, "sites": [["Ti", "3a", 0, 0, 0], ["Ti", "6c", 0, 0, 0.1347], ["Pd", "6c", 0, 0, 0.424], ["Zn", "6c", 0, 0, 0.2801]], "relaxed_in": "r²SCAN", "starting_structure": "a calculated one from the Alexandria database"}, "ground_state": {"method": "r²SCAN", "program": "our DFT code", "energy_above_hull_meV_per_atom": 70, "magnetic_order": "antiferromagnetic"}, "notes_on_the_results": {"notes": ["At Ti1, Ti2 and Pd, a coarser mesh of k-points may change the gradient by up to a quarter, or by 0.04 × 10²¹ V/m² where it is small.", "Where the asymmetry is near 1, Vzz's sign and axis say little.", "The remaining notes are on the crystal's structure and ground state.", "Only some starts reach its moments, and DFT often gives such a metal moments that the real one lacks, so this one's may not be real.", "In its magnetic order, a distortion strains the crystal by up to 0.4% and shifts atoms by up to 0.02 Å, which is averaged out in the structure that is given."]}, "run_times": {"this_property": ["Our DFT code, r²SCAN single point with electric field gradients, 2 runs (14 atoms, spin-polarised): 45 s (420 k-points) and 94 s (896 k-points) on 16 vCPUs (AMD EPYC)."]}}